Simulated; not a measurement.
{"formula": "BaPd5Sn3", "space_group": "Cmcm", "property": "electric field gradients and quadrupole couplings", "method": {"name": "r²SCAN", "program": "our DFT code", "known_error": "In our tests on 74 crystals, 83 quadrupole couplings of various elements lay typically 10% from the measured ones, and within 25% four times in five, though small ones can be far off."}, "notes": ["The gradients are for atoms at rest. Vzz is the tensor's principal value of largest size. A coupling is the size of eQVzz/h, for the isotope's tabulated quadrupole moment Q (Stone, IAEA, INDC(NDS)-0833, 2021). A site's number counts its element's sites in the structure's order.", "Spin–orbit coupling is left out, which can move the gradients at and beside Sn. In our tests it moved some heavy elements' by next to nothing, and Bi's in Bi₂Se₃ by over half."], "caution": "Some of these results are doubtful; see the notes after them.", "values": {"sites": {"Ba": {"Vzz_1e21_V_per_m2": 2.57, "asymmetry": 0.51, "Vzz_axis": "along a", "isotope": "137Ba", "quadrupole_coupling_size_MHz": 14.7, "highest_NQR_line_MHz": 7.66}, "Pd1": {"Vzz_1e21_V_per_m2": -6.88, "asymmetry": 0.22, "isotope": "105Pd", "quadrupole_coupling_size_MHz": 110, "highest_NQR_line_MHz": 32.6}, "Pd2": {"Vzz_1e21_V_per_m2": -4.85, "asymmetry": 0.54, "isotope": "105Pd", "quadrupole_coupling_size_MHz": 77.4, "highest_NQR_line_MHz": 22.1}, "Pd3": {"Vzz_1e21_V_per_m2": -4.84, "asymmetry": 0.4, "isotope": "105Pd", "quadrupole_coupling_size_MHz": 77.2, "highest_NQR_line_MHz": 22.5}, "Sn1": {"Vzz_1e21_V_per_m2": 6.5, "asymmetry": 0.39}, "Sn2": {"Vzz_1e21_V_per_m2": -8.15, "asymmetry": 0.22}}}, "structure": {"cell": {"a": 4.184, "b": 13.773, "c": 13.538}, "sites": [["Ba", "4c", 0, 0.1647, 0.25], ["Pd", "4a", 0, 0, 0], ["Pd", "8f", 0, 0.1924, 0.5702], ["Pd", "8f", 0, 0.4552, 0.1443], ["Sn", "4c", 0, 0.8937, 0.25], ["Sn", "8f", 0, 0.3778, 0.5372]], "relaxed_in": "r²SCAN", "starting_structure": "a calculated one from the Alexandria database"}, "ground_state": {"method": "r²SCAN", "program": "our DFT code", "energy_above_hull_meV_per_atom": 1, "magnetic_order": "none"}, "notes_on_the_results": {"notes": ["The gradient at Pd1, Pd2 and Pd3 is what is left of large parts that cancel. In our repeats of gradients over 0.3 × 10²¹ V/m² that passed our other checks, our DFT code's and VASP's sizes differed by over a quarter at 3 of 36 sites of Pd and 12 of 55 of Pt.", "At Pd1, Pd2, Pd3, Sn1 and Sn2, a coarser mesh of k-points may change the gradient by up to a quarter, or by 0.04 × 10²¹ V/m² where it is small."]}, "run_times": {"this_property": ["Our DFT code, r²SCAN single point with electric field gradients, 2 runs (18 atoms): 20 s (240 k-points) and 44 s (576 k-points) on 16 vCPUs (AMD EPYC)."]}}